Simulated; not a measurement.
{"formula": "CuFe5(PO4)6", "space_group": "R3", "property": "relaxed structure and formation energy", "method": {"name": "r²SCAN+U (U = 2.5 eV on Fe)", "program": "dft", "known_error": "On oxides and halides with a U in our tests, it missed measured formation enthalpies by 0.03 eV per atom and volumes by 1% on average. Its competing phases and elements may have used any of our builds. Put on one zero, their energies agreed within 0.13 meV per atom in nine of ten, but about one magnetic run in fifty ended in another state."}, "notes": ["A learned potential took the relaxation's first steps, and DFT finished it. No distortion of lower symmetry was looked for, except any that an order of spins or orbitals brings, so the crystal may be unstable against one.", "The hull is built from a list of measured and predicted phases of these elements, in the same method. Most of those were relaxed by a learned potential and then loosely by DFT, which in a few left the potential's cell as it was.", "The energies of the metals with a U, and of O₂, F₂ and Cl₂, each have a shift that is fitted to measured formation enthalpies.", "A label such as Fe1 counts that element's sites, in the structure's order.", "The formation energy is relative to fcc Cu, Fe's fitted energy, black P (measured enthalpies usually start from red P or else from white P, which lies higher) and O₂'s fitted energy.", "r²SCAN binds monovalent Cu in oxides too weakly against divalent Cu and the metal, by about 0.1 eV for each Cu atom in our test against measurement. So it makes Cu₂O unstable against CuO and Cu, though the real one is stable.", "r²SCAN+U can choose the wrong magnetic order, or give one to a crystal that really has none."], "caution": "Some of these results are doubtful; see the notes after them.", "values": {"formation_energy_eV_per_atom": -2.066, "energy_above_hull_meV_per_atom": 58, "band_gap_eV": 1.07, "gap_is_direct": false, "least_direct_gap_eV": 1.09, "density_g_per_cm3": 3.57, "volume_Å3_per_atom": 11.78, "magnetic_order": "ferrimagnetic", "kind_of_order_is_decided_in_this_method": true, "net_moment_μB_per_formula_unit": 3.0, "dimensions_of_bonding": 3, "is_polar": true, "nearest_neighbours_Å": {"P–O": 1.51, "Fe–O": 1.89, "Cu–O": 1.91}, "neighbours": {"Cu": "6 O (3 at 1.91 and 3 at 2.06 Å) [CuO₆ octahedron, angles 76 to 103°]", "Fe1 and Fe4": "6 O at 2.06 to 2.07 Å [FeO₆ octahedron, angles 76 to 104°]", "Fe2, Fe3 and Fe5": "6 O at 1.89 to 2.10 Å [FeO₆ octahedron, uneven bonds, angles 75 to 102°]", "P1 and P2": "4 O at 1.51 to 1.57 Å", "O1, O7 and O8": "1 P at 1.56 to 1.57 Å and 2 Fe at 2.06 to 2.10 Å", "O2": "1 P at 1.51 Å and 1 Cu at 1.91 Å (P–O–Cu 148°)", "O3": "1 P at 1.56 Å, 1 Cu at 2.06 Å and 1 Fe at 2.06 Å", "O4, O5 and O6": "1 P at 1.51 Å and 1 Fe at 1.89 to 1.90 Å (P–O–Fe 150°)"}, "shortest_distances_of_other_pairs_Å": {"Cu–Fe": 2.9, "Fe–Fe": 2.93}, "lowest_mixture_of_other_formulas": [{"formula": "FePO4", "space_group": "P-1", "share_of_atoms": 0.583, "formation_energy_eV_per_atom": -2.197, "structure_is_from": "the Materials Project"}, {"formula": "Cu3Fe4(PO4)6", "space_group": "P-1", "share_of_atoms": 0.257, "formation_energy_eV_per_atom": -2.043, "structure_is_from": "OQMD"}, {"formula": "CuFe2(P2O7)2", "space_group": "P2_1/c", "share_of_atoms": 0.146, "formation_energy_eV_per_atom": -2.172, "structure_is_from": "the Materials Project"}, {"formula": "O2", "share_of_atoms": 0.014}], "energy_above_that_mixture_meV_per_atom": 58}, "structure": {"cell": {"a": 8.55, "c": 20.086}, "sites": [["Cu", "3a", 0, 0, 0.0022], ["Fe", "3a", 0, 0, 0.1465], ["Fe", "3a", 0, 0, 0.2923], ["Fe", "3a", 0, 0, 0.4999], ["Fe", "3a", 0, 0, 0.6463], ["Fe", "3a", 0, 0, 0.7932], ["P", "9b", -0.0008, 0.7006, 0.3956], ["P", "9b", 0.038, 0.3702, 0.5645], ["O", "9b", 0.0056, 0.1748, 0.5747], ["O", "9b", 0.0046, 0.2038, 0.9614], ["O", "9b", 0.0119, 0.8355, 0.0742], ["O", "9b", 0.0092, 0.8051, 0.4578], ["O", "9b", 0.1389, 0.6776, 0.0002], ["O", "9b", 0.1453, 0.4613, 0.5027], ["O", "9b", 0.1651, 0.6745, 0.385], ["O", "9b", 0.1683, 0.4855, 0.885]], "relaxed_in": "r²SCAN+U (U = 2.5 eV on Fe)", "before_relaxation": {"source": "a calculated one from the Alexandria database", "space_group": "R3", "cell": {"a": 8.642, "c": 20.31}, "sites": [["Cu", "3a", 0, 0, 0], ["Fe", "3a", 0, 0, 0.1444], ["Fe", "3a", 0, 0, 0.2911], ["Fe", "3a", 0, 0, 0.5004], ["Fe", "3a", 0, 0, 0.6463], ["Fe", "3a", 0, 0, 0.7925], ["P", "9b", 0.0005, 0.7026, 0.3956], ["P", "9b", 0.0367, 0.3697, 0.5644], ["O", "9b", 0.005, 0.1747, 0.5745], ["O", "9b", 0.0071, 0.2087, 0.9619], ["O", "9b", 0.0138, 0.8339, 0.0751], ["O", "9b", 0.0149, 0.8095, 0.4572], ["O", "9b", 0.1385, 0.6761, 0.0003], ["O", "9b", 0.1466, 0.4638, 0.5039], ["O", "9b", 0.165, 0.6742, 0.385], ["O", "9b", 0.1673, 0.4867, 0.8845]]}}, "notes_on_the_results": {"notes": ["Through its 6 O, Cu shares a face with 1 Fe, and corners with 6 P. Through its 6 O, Fe1 shares faces with 1 Cu and 1 Fe, and corners with 6 P. Through their 6 O, Fe2, Fe3 and Fe5 each share a face with 1 Fe, and corners with 6 P. Through its 6 O, Fe4 shares faces with 2 Fe, and corners with 6 P. Through its 4 O, each P shares corners with 1 Cu and 5 Fe.", "The FePO₄ in the mixture lies 17 meV per atom below a measured form, which is in space group P3_121 (COD 1518115).", "No other structure of this formula was found to lie lower.", "Occupations of the d shells' natural orbitals, out of 1 for each spin, with U = 2.5 eV on Fe: Fe1, majority 1.00, 0.99 × 4 and minority 0.22 × 2, 0.10 × 2, 0.05; Fe2, majority 1.00, 0.99 × 4 and minority 0.22 × 2, 0.11 × 2, 0.08; Fe3, majority 1.00, 0.99 × 4 and minority 0.22 × 2, 0.11 × 2, 0.08; Fe4, majority 1.00, 0.99 × 4 and minority 0.23 × 2, 0.09 × 2, 0.05. Other sites are left out.", "The band gap is indirect, from the zone-boundary point k = (0, 0, 1.5) to a point near k = (0, 0.4, 0.6). Both edges of the gap belong to the majority spin. The least direct gap within one spin lies at the zone-boundary point k = (0.5, 0, 0.5). Here k is in the reciprocal axes of the conventional cell.", "The crystal has moments on Cu, which has no U, and in our tests on such compounds the gap in r²SCAN+U was typically a third of HSE06's."]}, "run_times": {"relaxation_and_ground_state": ["The learned potential PET-OMat, first guess at the structure, which DFT may not use (36 atoms): 18 s on 4 vCPUs (AMD EPYC).", "r²SCAN+U single point, 88 runs (spin-polarised): from 8 s (36 atoms, 3×3×3 k-mesh, light settings) to 65 s (72 atoms, 32 k-points, light settings) on 16 vCPUs, summing to 43 min.", "r²SCAN+U relaxation, 2 runs (36 atoms, spin-polarised, 6 steps): 25 s (3×3×3 k-mesh) and 36 s (50 k-points) on 16 vCPUs (AMD EPYC).", "r²SCAN+U single point (36 atoms, 3×3×3 k-mesh, spin-polarised): 2.8 min on 16 vCPUs (AMD EPYC).", "r²SCAN+U single point (36 atoms, 3×3×3 k-mesh, light settings): 69 s on 4 vCPUs (AMD EPYC).", "r²SCAN+U single point with band energies, 3 runs (36 atoms, 98 k-points, spin-polarised): from 46 s (bands at 15 k-points) to 80 s (bands at 44 k-points) on 16 vCPUs (AMD EPYC), summing to 3.0 min.", "Together these used 13 vCPU-hours."]}}